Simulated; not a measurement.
{"material": "amorphous SiO₂/largely crystalline HfO₂ with an oxide layer of 50% Be and 50% In", "family": "dipole layers between amorphous silica and largely crystalline hafnia", "design": {"dopant": "Be", "codopant": "In", "share": 50}, "added_cations_1e14_per_cm2": {"Be": 3.63, "In": 3.63}, "method": "Learned potentials made this structure. NEP89 quenched the two films, and PET-MAD relaxed them, and then, with every mass set to 25 u, melted the middle of the stack at 5000 K, held it at 3200 K for 4.5 ps, cooled it to 1400 K in 9 ps and then to 100 K, and relaxed it. r²SCAN at 500 eV (PAW, Γ point, dipole correction) then relaxed it for up to 12 steps, towards 0.12 eV/Å. Atoms tagged 0 stayed where the potentials put them, and those tagged 2 moved as one body. The undoped stacks' and crystalline oxides' values were calculated beforehand in the DFT code, with the same PAW files. A threshold shift is the vacuum step of a blank, which is the same stack with a layer of HfO₂, less this stack's.", "check_against_measurements": "This method missed its check: for six elements, differences between mean shifts were 0.32 V off, where 0.25 was allowed and predicting no change gives 0.44. That supports a large change's direction, and not its size. The other quantities are unchecked. No measured shift was compared for Be. No measured shift was compared for In.", "limits": "There is no silicon channel, gate metal or fixed charge, and the layer was put at the interface by hand. The potentials have no explicit long-range electrostatics. PET-MAD's energies favour large dipoles more than r²SCAN's do, so it probably exaggerates differences between layers. The slab's free faces can set its gap. The melt's height is fixed by an assumed volume for each oxide, which the added thickness mostly repeats.", "note": "This is one small glass. Its step scatters from glass to glass by 0.6 to 1.2 V, depending on the layer, so only the mean of many is a prediction. A state's shares are as the DFT code divides it among the atoms, and another division would give other shares.", "zero_of_the_shifts": "The blank only adds HfO₂ to HfO₂, which should shift nothing, yet its vacuum step lies 0.26 ± 0.05 V from that of the stack with no layer, for an unknown cause. So the zero of these shifts is unsure by about that much, and those from the blank were mostly more negative than the measured ones. This layer's mean shift is negative from the blank and positive from the stack with no layer, so the calculation doesn't show which way it moves a threshold.", "threshold_shift_of_all_cells_V": {"mean": -0.078, "standard_error": 0.077, "cells": 125, "mean_from_the_stack_with_no_layer": 0.182}, "r2SCAN": {"vacuum_step_hafnia_less_silica_eV": -1.308, "slab_gap_eV": 3.498, "highest_filled_state_shares": {"O": 0.95, "Si": 0.01, "Hf": 0.01, "In": 0.02, "Be": 0.02}, "lowest_empty_state_shares": {"O": 0.52, "Si": 0.01, "Hf": 0.1, "In": 0.35, "Be": 0.01}, "threshold_shift_V": -0.109, "largest_force_left_eV_per_angstrom": 0.106, "dopants": {"Be": {"effective_coordination_number": 3.41, "oxygen_bond_angstrom": 1.602, "share_of_its_oxygens_on_Si": 0.55, "share_of_its_oxygens_on_Hf": 0.64}, "In": {"effective_coordination_number": 4.57, "oxygen_bond_angstrom": 2.12, "share_of_its_oxygens_on_Si": 0.12, "share_of_its_oxygens_on_Hf": 0.81}}, "Si_O_Si_bridges": 43, "oxygens_on_one_Si": 10, "O_O_bonds": 0}, "structure_from_the_learned_potentials": {"cell_angstrom": [10.5, 10.5, 28.0], "elements": "O O O O O O Si O O O O O Si Si O O Si O O Si O O Si Si O O O Si O Si Si O O O O O Si O O O Si O O Si Si Si O Si Si Si Si Si O O Si Si O O O O O Si O O Si O O O O O O O Hf O Hf Hf O Hf Hf Hf O Hf O O O O O O O Hf Hf O Hf Hf O O O O Hf O O O Hf O O O O Hf O O O O O Hf O O O Hf Hf Hf O Hf O O O Hf Hf O O O O O O O O O O Hf Hf O O O Hf O O O In O O Be O In O O In In O Be Be Be O O", "tags": "110111010000111101000011111101010110011010100010111110011111100110000001211121212222122121212111212211212112111221112111122221221122122221211122111111111111111111", "positions_angstrom": [[2.886, 3.358, 11.783], [3.824, 8.96, 12.542], [5.738, 10.232, 6.117], [1.403, 5.856, 15.439], [3.392, 5.681, 12.95], [4.954, 1.544, 10.192], [6.43, 6.566, 7.345], [1.197, 5.262, 11.142], [1.25, 0.537, 7.23], [0.655, 1.933, 5.11], [3.642, 8.702, 6.555], [6.142, 5.999, 8.867], [7.115, 4.05, 12.785], [4.897, 6.462, 9.805], [10.083, 1.154, 8.836], [5.699, 9.813, 11.047], [0.728, 7.141, 7.746], [2.325, 1.925, 9.208], [9.621, 7.134, 5.2], [8.644, 1.46, 8.084], [10.139, 5.967, 7.504], [3.02, 0.403, 5.437], [4.03, 4.705, 11.883], [8.53, 0.371, 13.045], [6.419, 8.4, 13.183], [6.795, 3.08, 14.059], [9.948, 7.131, 11.68], [1.214, 3.725, 11.643], [0.461, 9.756, 5.004], [5.338, 8.571, 12.027], [0.999, 1.764, 8.267], [4.046, 5.193, 10.336], [2.16, 6.698, 7.094], [0.713, 7.139, 9.378], [0.041, 2.989, 10.739], [4.944, 6.432, 6.631], [1.363, 0.512, 5.614], [8.243, 2.728, 9.089], [9.375, 9.797, 12.158], [7.773, 0.113, 7.858], [3.616, 0.905, 9.454], [8.379, 9.39, 5.688], [9.328, 5.135, 10.026], [7.14, 9.61, 6.745], [4.124, 10.233, 6.494], [3.674, 7.267, 7.266], [7.905, 3.409, 11.501], [10.28, 2.947, 6.094], [0.014, 6.171, 10.481], [10.319, 8.52, 12.466], [2.62, 9.865, 11.928], [8.993, 3.542, 10.318], [0.972, 1.673, 15.016], [0.056, 8.493, 7.151], [9.87, 8.713, 5.698], [5.775, 0.864, 11.504], [2.373, 0.8, 12.686], [1.312, 8.936, 12.051], [8.146, 5.234, 13.205], [4.751, 4.663, 15.851], [9.403, 1.677, 13.454], [9.252, 5.818, 6.147], [8.962, 2.128, 6.632], [5.384, 7.252, 11.101], [10.421, 2.643, 14.281], [9.746, 4.379, 5.504], [3.961, 7.389, 8.861], [6.796, 8.162, 7.408], [7.65, 5.815, 6.553], [4.055, 0.388, 7.988], [0.745, 3.134, 7.41], [2.979, 10.231, 10.383], [5.079, 6.697, 21.466], [10.05, 4.737, 18.002], [4.982, 0.342, 17.553], [9.746, 5.664, 14.289], [5.078, 2.813, 22.939], [6.845, 8.405, 18.875], [3.328, 4.109, 22.569], [1.477, 0.287, 16.82], [1.579, 2.814, 22.941], [6.83, 9.36, 22.566], [10.329, 0.33, 21.18], [6.828, 2.859, 20.984], [5.097, 9.44, 19.075], [5.081, 8.065, 22.937], [5.078, 0.006, 22.991], [10.402, 1.518, 17.346], [3.327, 2.858, 20.984], [1.348, 5.818, 17.456], [3.329, 9.36, 22.566], [8.66, 9.493, 18.973], [6.826, 4.109, 22.569], [8.572, 5.994, 17.524], [3.363, 2.369, 14.342], [1.999, 4.101, 18.211], [3.329, 0.331, 21.177], [8.381, 1.93, 19.1], [8.577, 6.696, 21.467], [10.332, 8.11, 20.98], [1.499, 9.517, 18.534], [9.725, 3.822, 15.137], [10.329, 9.357, 22.568], [1.611, 1.713, 19.441], [3.33, 5.582, 21.18], [8.635, 6.399, 15.608], [3.538, 9.42, 17.141], [1.578, 6.695, 21.464], [8.282, 10.069, 14.51], [10.16, 9.676, 16.376], [6.091, 2.11, 16.983], [8.579, 8.064, 22.938], [8.578, 0.006, 22.996], [6.615, 2.933, 18.79], [5.074, 6.931, 19.322], [3.339, 6.61, 17.401], [10.33, 2.857, 20.987], [5.212, 2.399, 15.015], [10.387, 8.438, 18.928], [3.244, 2.77, 18.871], [5.062, 0.297, 15.411], [5.08, 1.446, 21.466], [3.33, 8.109, 20.982], [1.578, 5.255, 22.992], [5.078, 5.255, 22.993], [5.234, 5.629, 17.576], [1.579, 1.446, 21.468], [8.58, 2.815, 22.941], [4.412, 8.046, 15.17], [7.14, 4.602, 17.85], [8.575, 5.255, 22.995], [6.827, 5.582, 21.179], [1.601, 6.996, 19.315], [6.832, 8.11, 20.981], [1.578, 8.064, 22.936], [6.831, 0.334, 21.178], [1.58, 0.005, 22.994], [3.369, 8.187, 18.792], [10.328, 4.109, 22.57], [3.237, 1.504, 17.286], [6.694, 7.124, 17.308], [8.493, 6.971, 19.337], [8.581, 1.447, 21.47], [10.326, 5.582, 21.181], [10.125, 8.076, 14.029], [5.078, 1.584, 19.312], [6.325, 9.079, 15.069], [6.855, 9.818, 17.133], [0.662, 3.652, 13.168], [2.263, 1.07, 14.307], [4.843, 4.127, 18.843], [3.471, 6.175, 14.9], [10.326, 7.197, 17.42], [7.307, 0.888, 12.119], [10.455, 2.924, 18.821], [8.68, 0.414, 17.408], [2.374, 10.186, 15.105], [3.451, 2.008, 12.783], [3.626, 9.366, 15.529], [9.597, 9.171, 15.041], [4.944, 1.5, 12.732], [5.573, 4.359, 12.26]]}, "structure_after_r2SCAN": {"cell_angstrom": [10.5, 10.5, 28.0], "elements": "O O O O O O Si O O O O O Si Si O O Si O O Si O O Si Si O O O Si O Si Si O O O O O Si O O O Si O O Si Si Si O Si Si Si Si Si O O Si Si O O O O O Si O O Si O O O O O O O Hf O Hf Hf O Hf Hf Hf O Hf O O O O O O O Hf Hf O Hf Hf O O O O Hf O O O Hf O O O O Hf O O O O O Hf O O O Hf Hf Hf O Hf O O O Hf Hf O O O O O O O O O O Hf Hf O O O Hf O O O In O O Be O In O O In In O Be Be Be O O", "tags": "110111010000111101000011111101010110011010100010111110011111100110000001211121212222122121212111212211212112111221112111122221221122122221211122111111111111111111", "positions_angstrom": [[2.678, 3.304, 11.683], [3.539, 8.878, 12.424], [5.738, 10.232, 6.117], [0.754, 5.951, 15.296], [3.158, 5.68, 12.743], [4.836, 1.472, 10.189], [6.43, 6.566, 7.345], [1.033, 5.253, 11.082], [1.25, 0.537, 7.23], [0.655, 1.933, 5.11], [3.642, 8.702, 6.555], [6.142, 5.999, 8.867], [6.832, 3.976, 12.71], [4.854, 6.405, 9.787], [10.081, 1.166, 8.833], [5.537, 9.698, 11.092], [0.728, 7.141, 7.746], [2.303, 1.946, 9.2], [9.621, 7.134, 5.2], [8.644, 1.46, 8.084], [10.139, 5.967, 7.504], [3.02, 0.403, 5.437], [3.803, 4.64, 11.747], [8.301, 0.426, 12.98], [6.034, 8.335, 13.333], [6.552, 2.974, 13.972], [9.728, 7.102, 11.649], [1.021, 3.728, 11.606], [0.461, 9.756, 5.004], [5.085, 8.472, 12.058], [0.999, 1.764, 8.267], [3.954, 5.12, 10.199], [2.16, 6.698, 7.094], [0.621, 7.159, 9.381], [-0.141, 2.985, 10.719], [4.944, 6.432, 6.631], [1.363, 0.512, 5.614], [8.153, 2.696, 9.061], [9.109, 9.82, 12.076], [7.773, 0.113, 7.858], [3.52, 0.859, 9.427], [8.379, 9.39, 5.688], [9.176, 5.14, 9.972], [7.14, 9.61, 6.745], [4.124, 10.233, 6.494], [3.674, 7.267, 7.266], [7.719, 3.425, 11.444], [10.28, 2.947, 6.094], [-0.14, 6.176, 10.438], [10.033, 8.537, 12.404], [2.358, 9.817, 11.832], [8.833, 3.551, 10.292], [0.615, 1.793, 14.978], [0.056, 8.493, 7.151], [9.87, 8.713, 5.698], [5.586, 0.761, 11.479], [2.085, 0.751, 12.588], [1.034, 8.912, 11.975], [7.687, 5.297, 13.085], [4.079, 4.897, 15.755], [9.187, 1.748, 13.282], [9.252, 5.818, 6.147], [8.962, 2.128, 6.632], [5.258, 7.144, 11.147], [10.1, 2.758, 14.17], [9.746, 4.379, 5.504], [3.961, 7.389, 8.861], [6.796, 8.162, 7.408], [7.65, 5.815, 6.553], [4.055, 0.388, 7.988], [0.745, 3.134, 7.41], [2.792, 10.19, 10.3], [4.329, 6.812, 21.32], [9.322, 4.792, 17.857], [4.305, 0.378, 17.415], [9.214, 5.839, 14.2], [4.328, 2.928, 22.793], [6.156, 8.504, 18.758], [2.578, 4.224, 22.423], [0.831, 0.377, 16.691], [0.829, 2.928, 22.796], [6.08, 9.475, 22.421], [9.579, 0.445, 21.035], [6.079, 2.974, 20.839], [4.401, 9.543, 18.96], [4.331, 8.18, 22.791], [4.328, 0.12, 22.845], [9.688, 1.588, 17.118], [2.577, 2.973, 20.838], [0.667, 5.886, 17.334], [2.579, 9.474, 22.421], [7.988, 9.591, 18.848], [6.076, 4.224, 22.423], [7.872, 6.056, 17.381], [3.053, 2.298, 14.236], [1.285, 4.13, 17.978], [2.579, 0.446, 21.031], [7.678, 2.018, 18.98], [7.827, 6.81, 21.321], [9.582, 8.225, 20.835], [0.874, 9.608, 18.461], [9.318, 3.943, 14.923], [9.579, 9.472, 22.422], [0.857, 1.8, 19.279], [2.58, 5.697, 21.034], [7.984, 6.5, 15.464], [2.898, 9.42, 17.001], [0.828, 6.81, 21.319], [7.996, 10.2, 14.428], [9.601, 9.642, 16.388], [5.532, 2.084, 16.824], [7.829, 8.179, 22.792], [7.828, 0.121, 22.85], [5.902, 3.003, 18.632], [4.397, 7.043, 19.189], [2.6, 6.685, 17.368], [9.58, 2.972, 20.841], [4.928, 2.072, 14.744], [9.721, 8.552, 18.744], [2.522, 2.832, 18.718], [4.577, 0.145, 15.291], [4.33, 1.561, 21.32], [2.58, 8.223, 20.836], [0.828, 5.37, 22.846], [4.328, 5.37, 22.848], [4.502, 5.718, 17.463], [0.829, 1.56, 21.323], [7.83, 2.929, 22.796], [3.62, 7.96, 15.025], [6.409, 4.713, 17.748], [7.825, 5.37, 22.849], [6.077, 5.696, 21.033], [0.846, 7.079, 19.19], [6.082, 8.225, 20.835], [0.828, 8.178, 22.79], [6.081, 0.448, 21.033], [0.83, 0.12, 22.848], [2.648, 8.271, 18.683], [9.578, 4.224, 22.425], [2.578, 1.518, 17.179], [5.95, 7.283, 17.059], [7.71, 7.045, 19.169], [7.831, 1.562, 21.324], [9.576, 5.696, 21.035], [9.74, 8.126, 13.966], [4.368, 1.668, 19.156], [5.616, 8.666, 15.256], [6.211, 9.852, 17.063], [0.516, 3.664, 13.127], [1.855, 1.075, 14.223], [4.113, 4.171, 18.674], [2.789, 6.092, 14.671], [9.624, 7.229, 17.302], [7.095, 0.932, 12.021], [9.695, 2.959, 18.651], [7.992, 0.466, 17.206], [1.734, 10.174, 14.984], [3.164, 1.932, 12.684], [2.869, 9.232, 15.432], [9.134, 9.22, 14.971], [4.668, 1.336, 12.691], [5.283, 4.168, 12.182]]}, "run_times": ["melt and quench of 2 cells with the learned potential PET-MAD, 64 runs (162 atoms): 2,107 to 5,176 s each on 4 vCPUs (AMD EPYC, Intel Xeon).", "r²SCAN relaxation, 128 runs (162 atoms): 114 to 849 s each on 16 vCPUs (AMD EPYC, Intel Xeon).", "HSE06 single point, 4 runs (162 atoms): 663 to 802 s each on 16 vCPUs (Intel Xeon)."]}